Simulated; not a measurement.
{"formula": "Ba2AgTl3", "space_group": "Cm", "property": "Bader charges", "method": {"name": "r²SCAN, with Bader's analysis of the density", "program": "our DFT code", "known_error": "In our tests on over 100 crystals, our DFT code's and VASP's mean charges of an element differed by 0.01 e in the median, and by about 0.3 e at most, in perchlorates, where our DFT code's match a calculation with all the electrons."}, "notes": ["Sites are numbered by element in the order of the structure's list, and are given only where an element's atoms differ by 0.05 e or more.", "A Bader charge is not an oxidation state: in a salt it's usually smaller, and in an alloy it also counts how the atoms share the space.", "Our own script averages the atoms' charges, and gives any maximum of the density on a bond between two like atoms of a non-metal or metalloid to those atoms.", "Electrons between the atoms, as in an electride, count as an atom's unless the density has a maximum there.", "The values leave out spin–orbit coupling."], "structure": {"cell": {"a": 12.132, "b": 5.199, "c": 8.376, "beta": 131.94}, "sites": [["Ba", "2a", 0, 0, 0], ["Ba", "2a", 0.0817, 0, 0.5823], ["Ag", "2a", 0.3727, 0, 0.569], ["Tl", "2a", 0.3789, 0, 0.1885], ["Tl", "2a", 0.6922, 0, 0.9939], ["Tl", "2a", 0.7189, 0, 0.4069]], "relaxed_in": "r²SCAN", "starting_structure": "a calculated one from the Alexandria database"}, "values": {"mean_charges_e": {"Ba": 1.23, "Ag": -0.59, "Tl": -0.62}, "charges_of_unlike_sites_e": {"Tl1": -0.6, "Tl2": -0.67, "Tl3": -0.59}, "mean_basin_volumes_Å3": {"Ba": 30.1, "Ag": 29.9, "Tl": 35.4}}, "ground_state": {"method": "r²SCAN", "program": "our DFT code", "energy_above_hull_meV_per_atom": 17, "magnetic_order": "none"}, "run_times": {"this_property": ["Our DFT code, r²SCAN single point with Bader charges (6 atoms, 480 k-points): 87 s on 4 vCPUs (Intel Xeon)."]}}